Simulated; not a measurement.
{"formula": "MnP4", "space_group": "Cc", "property": "point defect", "of": {"defect": "Ge on P's site", "site": ["P", "4a", 0.0303, 0.4183, 0.7624]}, "method": {"name": "DD-RSH-CAM supercell at one k-point, with the atoms held where r²SCAN left them after a search in PBEsol, and corrected for its size", "program": "VASP 6.6.1, with our DFT code for the band gap and the permittivities, and pydefect 0.10.1 for the correction", "known_error": "Four deep acceptors' levels were 0.4 to 1.2 eV deeper than measured."}, "notes": ["VASP then ran DD-RSH-CAM on three of the defect's structures and on the perfect cell, with the atoms held. Those are the states that were stable in r²SCAN or might become so, and the hybrid hasn't tested any other charge. The valence-band top is the perfect cell's highest level, moved by r²SCAN's step from its k-point to the true top, and the gap of 2.0 eV is DD-RSH-CAM's by our DFT code. DD-RSH-CAM's share of exact exchange falls from 100% at short range to 6% at long range, which is the inverse of the crystal's electronic permittivity, and is half way between at 0.3 Å. Where a band edge is made of d levels whose shell isn't full, DD-RSH-CAM's gap can be far too wide: by 1 to 3 eV in the monoxides from MnO to NiO (Liu et al., 2020, J. Phys.: Condens. Matter 32, 015502). In our tests it is 0.7 eV too wide in TiO₂, whose shell is empty, and in LiCoO₂, whose cobalt has no moment, it is 6.5 eV where HSE06 gives 4.2.", "Each charge's spin was chosen at a k-point that splits degenerate levels, and in PBEsol unless another came close there, so a higher one may be the true one. Only the nearest neighbours are listed, so longer bonds may be left out."], "caution": "Some of these results are doubtful; see the notes after them.", "values": {"host_band_gap_eV": 2.0, "stable_charges": null, "transition_levels": null}, "structure": {"cell": {"a": 5.096, "b": 10.503, "c": 10.859, "beta": 93.82}, "sites": [["Mn", "4a", 0, 0.1, 0], ["Mn", "4a", 0.2184, 0.2278, 0.2217], ["P", "4a", 0.0186, 0.1156, 0.7875], ["P", "4a", 0.0303, 0.4183, 0.7624], ["P", "4a", 0.1873, 0.4498, 0.9573], ["P", "4a", 0.1951, 0.2467, 0.4405], ["P", "4a", 0.2885, 0.0555, 0.5215], ["P", "4a", 0.3033, 0.2533, 0.021], ["P", "4a", 0.4135, 0.1199, 0.7113], ["P", "4a", 0.425, 0.4276, 0.6966]], "relaxed_in": "r²SCAN", "starting_structure": "a calculated one from the Materials Project"}, "ground_state": {"method": "r²SCAN", "program": "our DFT code", "energy_above_hull_meV_per_atom": 0, "magnetic_order": "none"}, "notes_on_the_results": {"notes": ["Charges from +1 to −1 were calculated, in a supercell of 80 atoms whose images lie 10.2 Å apart. There, at one mean-value k-point, away from Γ, VASP relaxed eleven defect structures with PBEsol, and then, with r²SCAN, the best at each charge that the defect held. A relaxation stops, often at its first step in the second functional, once it is predicted to gain under 4 meV more in the first or 8 meV in the second, and that gain is counted. One that runs out of steps may have up to 50 meV left. The size correction (after Kumagai and Oba) uses a static permittivity of 20 to 23 by axis. Of three sites it is on the one that is lowest at a charge of −1, by 0.01 and 0.18 eV in PBEsol. Its other charges were started only there, and on another site its levels may differ. Of the eight sites that P has, only three were calculated.", "A charge of +1 isn't counted, since its last carriers may belong to the host, and stay near the defect only in so small a cell. But it may be a real state of the defect.", "As the Fermi level rises through the gap, the defect's charge seems to go from +1 to 0. (+1/0) isn't settled, and came out 0.77 eV above the valence-band top and 1.23 eV below the conduction-band bottom. No negative state was found to be stable in the gap.", "Counting from the valence-band top, the study from r²SCAN's energies, in HSE06's gap of 1.7 eV, has (0/−1) at 0.06 eV. That puts (0/−1) 1.66 eV below HSE06's conduction-band bottom. Not all of that study's levels are settled.", "At a charge of 0, with one unpaired electron, it has 3 P at 2.26 to 2.33 Å and 1 Mn at 2.29 Å, where P had 3 P at 2.18 to 2.26 Å and 1 Mn at 2.23 Å. At a charge of +1, with two unpaired electrons, it has 3 P at 2.26 to 2.33 Å and 1 Mn at 2.31 Å, where P had 3 P at 2.18 to 2.26 Å and 1 Mn at 2.23 Å.", "At a charge of +1, DD-RSH-CAM leaves a force of 1.8 eV/Å, net of any in the perfect cell, on an atom, so that state might gain up to some tenths of an eV by relaxing.", "At a charge of +1 and 0 the host's own atoms have taken moments in the hybrid, which the runs without spin lack. That can make it far too stable, so these levels and energies can't be trusted.", "Another form of this crystal is 1 meV per atom lower, so this one may be unstable to a distortion that this supercell can't hold.", "The remaining notes are on the crystal's structure and ground state.", "At its size, the gap in r²SCAN is typically 20 to 40% too narrow, by our tests, and can be under half the real one."]}, "run_times": {"this_property": ["Our DFT code, r²SCAN DFPT permittivity and Born charges with their ground state (20 atoms, 144 k-points, further k-points of its own for the field's response): 64 s on 16 vCPUs (AMD EPYC).", "Our DFT code, RPA@r²SCAN dielectric matrix at one q-point with its ground state (20 atoms, 3 k-points, 1,210 empty bands, 150 eV screening cutoff): 39 s on 16 vCPUs (AMD EPYC).", "Our DFT code, DD-RSH-CAM single point (20 atoms, 75 k-points): 7.3 min on 16 vCPUs (AMD EPYC).", "Our DFT code, DD-RSH-CAM's screened stand-in single point with band energies (20 atoms, 75 k-points, bands at 4 k-points): 8.7 min on 16 vCPUs (AMD EPYC).", "Our DFT code, r²SCAN single point (20 atoms, 40 k-points): 15 s on 4 vCPUs (Intel Xeon 6975P-C).", "Our DFT code, HSE06 single point with band energies (20 atoms, 75 k-points, bands at 4 k-points): 14 min on 16 vCPUs (Intel Xeon).", "Our DFT code, r²SCAN single point with band energies (20 atoms, 75 k-points, bands at 4 k-points): 18 s on 4 vCPUs (Intel Xeon 6975P-C).", "Our DFT code, r²SCAN DFPT Γ-point phonons, permittivity and Born charges with their ground state (20 atoms, 144 k-points, further k-points of its own for the field's response): 8 s on one H100 GPU.", "pydefect, finite-size charge corrections, 13 runs: 2 to 5 s each on 4 vCPUs (AMD EPYC), summing to 34 s.", "Its runs, timed or not, include those on the perfect crystal, and the semilocal search for the defect's structures."]}}